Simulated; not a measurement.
{"step": "SiHI2* → SiHI* + I*", "face": "δ-Ni₂Si(100)", "about": "Part of a network of reactions for the thermal atomic layer deposition of Ni2Si on itself. The slab was cut from the crystal at rev-vdW-DF2's lattice (a = 5.016, b = 3.715, c = 7.040 Å), and is 6.9 Å thick, with its lowest 44% of atoms held and Ni outermost. In rev-vdW-DF2 it had the lowest surface energy, by only 1 to 3%, of 57 endings of 9 low-index faces that aren't polar, each in its smallest cell, at chemical potentials midway between those of the film's equilibria with its two neighbouring solids. In rev-vdW-DF2's tests of this slab with Cl, CO and an adatom, a finer k-mesh than the energies' moved an energy of adsorption by up to 0.007 eV (0.5%), a wider cell (where the site was the same) by 0.009 eV (0.7%), and more held layers by 0.07 eV (5.0%), where the percentages are of those energies' mean size. The film is taken to be this form of the crystal, though it may grow in another, or be amorphous.", "method": "Plane-wave PAW DFT in our DFT code. rev-vdW-DF2 made the structures and vibrations, from starts that learned potentials proposed, and r²SCAN+rVV10, optB88-vdW and RPBE are single points on those structures. optB88-vdW is close kin to rev-vdW-DF2, so their agreement shows little, and RPBE has no dispersion, so it binds large fragments too weakly. A star marks what is adsorbed. Each fragment is alone in its cell on a clean face, where a film that grows is crowded and rough. Energies are electronic, with no zero-point energy unless they say so. The slab is Ni48Si24, with its lowest 32 atoms held, in a cell of 1.05 nm² by 22.5 Å, with a dipole correction. Its k-mesh is 2×2 shifted for structures and 3×3 for energies, which are extrapolated from a Gaussian smearing of 0.2 eV. Each energy had a search for lower electronic states. rev-vdW-DF2's also tested for a magnet, and the other methods have spin only where it found one. Wavenumbers are with the slab held still, so by the reduced mass the stretch of a bond to one of its atoms is too low, by up to about half where that atom is much the lighter. Reactants and products are each at their lowest found, and apart, from runs that aren't among those timed here. Atoms count as bonded within 1.22 times the sum of their covalent radii plus 0.1 Å, and hollows of different stacking aren't told apart.", "search": "The learned potential PET-MAD began 18 scans and 40 guesses with the bonds half made, and refined the lowest, which it also tried at 24 other places. Another learned potential climbed from 32 copies of the lowest tops. DFT tried 4 of the lowest paths, and a lower one may exist. Moves between sites and conformers are taken to be faster than the step. One calculator jumped between all these structures, which is the likely cause of any warning on its trajectory's energy.", "known_errors": ["Against 15 barriers of small molecules on Ru, Rh, Ir and NiAl, derived from measurements (three are those of functionals that match molecular beams, one of them RPBE), the mean absolute error was 0.41 eV (46% of the mean size) in rev-vdW-DF2, 0.50 (55%) in r²SCAN+rVV10, 0.35 (39%) in optB88-vdW and 0.16 (18%) in RPBE. On average rev-vdW-DF2 put the 7 from the gas 0.56 eV (77%) too low, the 5 splittings on the surface 0.29 eV (31%) too low and the 3 recombinations 0.28 eV (22%) too high. In rev-vdW-DF2, 29 differences between them of over 0.2 eV (0.87 on average) were 58% off, and 86% had the right sign. So rev-vdW-DF2 missed our pass mark (0.2 eV and 25%, with differences under 50% off and 85% right in sign). RPBE met it. Trends between faces are barely tested. No measured case had a halogen, a precursor or a large ligand, or was on Mo or a silicide.", "A random 162 steps were searched again on PET-MAD alone, about three times as hard and from another seed. In rev-vdW-DF2 its top was over 0.1 eV lower (about 14% of a typical barrier) in 24, and that much higher in 11. Only 10 of the lower ones were converged saddles that lead to the products, and those were at most 0.5 eV lower.", "As a test of the program alone, VASP made r²SCAN+rVV10 single points on the same structures for 1099 steps of smaller fragments without spin. Its barriers differed from our DFT code's by a mean 0.004 eV (0.6% of their mean size), and by at most 0.03."], "outcome": "In DFT a rough band between a minimum of the reactants and one of the products showed no saddle above both, so the top is the highest minimum on it.", "top_above_the_reactants_eV": {"rev-vdW-DF2": 0.0, "r²SCAN+rVV10": 0.01, "optB88-vdW": 0.0, "RPBE": 0.0, "range": "0.01 eV, of values near zero (0.01 eV without RPBE)"}, "reaction_energy_eV": {"rev-vdW-DF2": -0.53, "r²SCAN+rVV10": -0.5, "optB88-vdW": -0.5, "RPBE": -0.43, "range": "0.10 eV, 20% of their mean size (0.03 eV without RPBE)", "signs": "agree"}, "rates": {"about": "By transition-state theory, at kT/h over the highest in free energy of the top and the two sides, with no tunnelling, diffusion or count of equivalent paths. Where two fragments meet, a constant is per site, and is to be multiplied by both coverages. The adsorbate's atoms vibrate harmonically on a rigid slab, with imaginary modes and those under 50 cm⁻¹ raised to that, which understates the entropy of what is loosely bound.", "°C": [200, 300, 400], "forward": {"rev-vdW-DF2_zero_point_change_to_the_top_eV": 0.0, "rev-vdW-DF2_prefactor_over_the_top_at_300_°C_per_s": "1.2e+13", "log10_rate_constant_per_s": {"rev-vdW-DF2": [13.0, 13.1, 13.1], "r²SCAN+rVV10": [12.9, 13.0, 13.1], "optB88-vdW": [13.0, 13.1, 13.1], "RPBE": [13.0, 13.1, 13.1], "range": [0.1, 0.1, 0.0], "range_without_RPBE": [0.1, 0.1, 0.0]}}, "backward": {"rev-vdW-DF2_zero_point_change_to_the_top_eV": 0.02, "rev-vdW-DF2_prefactor_over_the_top_at_300_°C_per_s": "9.7e+12", "log10_rate_constant_per_s": {"rev-vdW-DF2": [7.1, 8.2, 8.9], "r²SCAN+rVV10": [7.3, 8.3, 9.1], "optB88-vdW": [7.4, 8.4, 9.1], "RPBE": [8.1, 9.0, 9.6], "range": [1.0, 0.8, 0.7], "range_without_RPBE": [0.3, 0.2, 0.2]}}}, "in_rev-vdW-DF2": {"apart": {"SiHI2*": "I to 1 Ni (×2); Si to 3 Ni", "I*": "I to 2 Ni", "SiHI*": "Si to 3 Ni and 1 Si; I to 2 Ni"}, "along_the_path": {"before": {"eV_against_the_top_on_the_structures_mesh": 0.0, "parting_Si2–I4_Å": 2.81, "bonded": "I to 1 Ni (×2); Si to 3 Ni"}, "top": {"eV_against_the_top_on_the_structures_mesh": 0.0, "parting_Si2–I4_Å": 2.81, "bonded": "I to 1 Ni (×2); Si to 3 Ni"}, "after": {"eV_against_the_top_on_the_structures_mesh": -0.37, "parting_Si2–I4_Å": 3.66, "bonded": "I to 2 Ni (×2); Si to 3 Ni and 2 Si"}}, "at_the_top": {"bonds_to_the_slab_Å": {"I1–Ni(s)": [2.51], "Si2–Ni(s)": [2.25, 2.25, 2.51], "I4–Ni(s)": [2.51]}, "own_bonds_Å": {"I1–Si2": 2.79, "Si2–H3": 1.49, "Si2–I4": 2.81}, "bader_charge_e": 0.12, "bader_charges_e": {"I1": -0.26, "Si2": 1.24, "H3": -0.61, "I4": -0.26}, "work_function_eV": {"clean": 4.95, "with_it": 5.03}, "d_band_centre_of_the_bonded_atoms_when_clean_eV": -1.52, "largest_move_of_a_slab_atom_Å": 0.41, "wavenumbers_cm-1": "15 19 31 65 109 123 164 280 291 588 660 2135", "structure_Å": "I1 0.00 0.00 2.51; Si2 0.46 -2.41 1.16; H3 -0.36 -3.28 2.06; I4 2.91 -2.72 2.50; Ni(s) -0.25 -0.57 0.07; Ni(s) 0.36 -2.52 -1.34; Ni(s) 2.33 -3.02 0.08"}}, "notes": ["Another path has a saddle in rev-vdW-DF2, at +0.35 eV from this top.", "Past the top further bonds part, to give SiH* + 2 I*, so the path doesn't end at the equation's products, and any backward rate follows only from detailed balance."], "run_times": ["a search for a fragment's poses with the learned potential PET-MAD (76 atoms): 546 s on 16 vCPUs (AMD EPYC).", "a search for a step's saddles with the learned potential PET-MAD (76 atoms): 826 s on 16 vCPUs (AMD EPYC).", "rev-vdW-DF2 search for a saddle and its ends in our DFT code, with the learned potential PET-MAD choosing the steps, 2 runs (76 atoms): 229 to 785 s each on 16 vCPUs (AMD EPYC).", "rev-vdW-DF2 relaxation of a slab in our DFT code (72 atoms): 23 s on 16 vCPUs (AMD EPYC).", "rev-vdW-DF2 single point on a slab in our DFT code, with a search for lower electronic states, 3 runs (72 to 76 atoms): 21 to 537 s each on 16 vCPUs (AMD EPYC, Intel Xeon).", "r²SCAN+rVV10 single point on a slab in our DFT code, with a search for lower electronic states, 2 runs (72 to 76 atoms): 89 to 147 s each on 16 vCPUs (AMD EPYC).", "optB88-vdW single point on a slab in our DFT code, with a search for lower electronic states, 2 runs (72 to 76 atoms): 32 to 40 s each on 16 vCPUs (AMD EPYC).", "RPBE single point on a slab in our DFT code, with a search for lower electronic states, 2 runs (72 to 76 atoms): 26 to 75 s each on 16 vCPUs (AMD EPYC, Intel Xeon).", "searches for saddles and their ends with a learned potential, and not DFT (76 atoms): 20 s on one shared H100.", "rev-vdW-DF2 force constants of an adsorbate by finite differences in our DFT code (76 atoms): 261 s on 16 vCPUs (AMD EPYC)."]}